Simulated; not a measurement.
{"formula": "CuCdAlTe3", "space_group": "Cm", "property": "point defect", "of": {"defect": "V on Cu's site"}, "method": {"name": "DD-RSH-CAM supercell at one k-point, with the atoms held where r²SCAN+rVV10 left them after a search in PBEsol, and corrected for its size", "program": "Our DFT code for the hybrid's energies, with VASP 6.6.1 for the search and the defect's orbitals, our DFT code for the band gap and the permittivities, and pydefect 0.10.1 for the correction", "known_error": "Only four levels of V to Ni in semiconductors were checked, which were 0.5 eV from measured ones on average and up to 1.2. Those checks against measurement, and any on this hybrid's levels in the notes, took its energies from VASP, and weren't repeated with our DFT code's, which are used here."}, "notes": ["Charges from +4 to −2 were calculated, in a supercell of 48 atoms whose images lie 10.7 Å apart. There, at one mean-value k-point, away from Γ, VASP relaxed 39 defect structures with PBEsol, and then, with r²SCAN+rVV10, the best at each charge that the defect held. A relaxation stops, often at its first step in the second functional, once it is predicted to gain under 4 meV more in the first or 8 meV in the second, and that gain is counted. One that runs out of steps may have up to 50 meV left. The size correction (after Kumagai and Oba) uses a static permittivity of 10.5 to 10.7 by axis.", "Where V has a partly filled d or f shell, its levels are less sure, since its structures and spins come from semilocal functionals, and a hybrid too can misplace such a shell.", "Only the nearest neighbours are listed, so longer bonds may be left out.", "The remaining notes are on the crystal's structure and ground state.", "r²SCAN+rVV10 puts Cu's and Ag's filled d levels too high, so such a compound's gap is typically 0.6 to 1.1 eV too narrow, and can close."], "structure": {"cell": {"a": 14.451, "b": 4.342, "c": 6.21, "beta": 115.33}, "sites": [["Cu", "2a", 0, 0, 0], ["Cd", "2a", 0.3326, 0, 0.3168], ["Al", "2a", 0.6598, 0, 0.6341], ["Te", "2a", 0.1513, 0, 0.8802], ["Te", "2a", 0.5046, 0, 0.2199], ["Te", "2a", 0.8347, 0, 0.606]], "relaxed_in": "r²SCAN+rVV10", "starting_structure": "a calculated one, made by putting other elements into a structure from the Materials Project or the Crystallography Open Database and relaxing it with the learned potential PET-OMat"}, "values": {"host_band_gap_eV": 1.89, "stable_charges": [1, 0], "transition_levels": [{"charges": "+1/0", "above_valence_band_eV": 1.84, "below_conduction_band_eV": 0.05}]}, "ground_state": {"method": "r²SCAN+rVV10", "program": "our DFT code", "energy_above_hull_meV_per_atom": 16, "magnetic_order": "none"}, "notes_on_the_results": {"notes": ["VASP then ran DD-RSH-CAM on five of the defect's structures and on the perfect cell, with the atoms held. Those are the states that were stable in r²SCAN or might become so, with any other spin that lay lowest in PBEsol but that neither of the two could hold, and the hybrid hasn't tested any other charge. The valence-band top is the perfect cell's highest level, moved by r²SCAN's step from its k-point to the true top, and the gap of 1.9 eV is DD-RSH-CAM's by our DFT code. These values leave out spin–orbit coupling, which narrows the ground state's gap by 0.10 eV. DD-RSH-CAM's share of exact exchange falls from 100% at short range to 12% at long range, which is the inverse of the crystal's electronic permittivity, and is half way between at 0.4 Å. In our tests DD-RSH-CAM gives Cu₂O its measured gap, but makes those of CuCl, CuBr and CuI 0.5 to 0.8 eV too wide. Our DFT code then ran each of VASP's DD-RSH-CAM supercells again, with its own PAW files, starting from VASP's spins, and sought no other spin. The hybrid's energies and forces, the potentials for its size corrections and the perfect cell's levels are all our DFT code's. VASP's runs give only the shapes and heights of the defect's orbitals, which decide whether a state counts, and the atoms' shares of the spin.", "As the Fermi level rises through the gap, the defect's charge goes from +1 to 0. (+1/0) lies 1.84 eV above the valence-band top and 0.05 eV below the conduction-band bottom. No negative state was found to be stable in the gap.", "Counting from the valence-band top, the study from r²SCAN+rVV10's energies, in HSE06's gap of 1.5 eV, has (+1/0) at 1.16 eV. That puts (+1/0) 0.35 eV below HSE06's conduction-band bottom.", "At a charge of +1, with three unpaired electrons and 96% of the atoms' spin on one V, it has 4 Te at 2.71 to 2.75 Å, where Cu had 4 Te at 2.55 to 2.59 Å. At a charge of 0, with four unpaired electrons and 92% of the atoms' spin on one V, it has 4 Te at 2.69 to 2.72 Å, where Cu had 4 Te at 2.55 to 2.59 Å.", "In DD-RSH-CAM some of the charge is in a band at a charge of +4, so that state is left out."]}, "run_times": {"this_property": ["Our DFT code, r²SCAN DFPT permittivity and Born charges with their ground state (6 atoms, 135 k-points, further k-points of its own for the field's response): 32 s on 16 vCPUs (AMD EPYC).", "Our DFT code, RPA@r²SCAN dielectric matrix at one q-point with its ground state (6 atoms, 4 k-points, 735 empty bands, 150 eV screening cutoff): 12 s on 16 vCPUs (AMD EPYC).", "Our DFT code, DD-RSH-CAM single point (6 atoms, 72 k-points): 71 s on 16 vCPUs (AMD EPYC).", "Our DFT code, DD-RSH-CAM's screened stand-in single point with band energies (6 atoms, 72 k-points, bands at 2 k-points): 2.0 min on 16 vCPUs (AMD EPYC).", "Our DFT code, r²SCAN single point, 2 runs (6 atoms): 11 s (48 k-points) and 22 s (243 k-points) on 4 vCPUs (AMD EPYC).", "Our DFT code, r²SCAN single point with band energies, 3 runs (6 atoms): from 10 s (48 k-points, bands at 5 k-points) to 23 s (48 k-points, bands at 110 k-points) on 4 vCPUs (AMD EPYC), summing to 46 s.", "Our DFT code, HSE06 single point with band energies (6 atoms, 72 k-points, bands at 1 k-point): 59 s on 16 vCPUs (AMD EPYC).", "Our DFT code, r²SCAN DFPT Γ-point phonons, permittivity and Born charges with their ground state (6 atoms, 135 k-points, further k-points of its own for the field's response): 52 s on 16 vCPUs (AMD EPYC).", "pydefect, finite-size charge corrections, 46 runs: 2 to 4 s each on 4 vCPUs, summing to 1.8 min.", "Our DFT code, DD-RSH-CAM single point of a supercell, 6 runs (48 atoms, 1 k-point): from 7.4 min to 37 min (spin-polarised) on 4 vCPUs (Intel Xeon), summing to 2.4 h.", "Its runs, timed or not, include those on the perfect crystal, and the semilocal search for the defect's structures."]}}